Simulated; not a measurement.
{"film": "amorphous In–Ga–Zn oxide (In:Ga:Zn = 1:3:6)", "defect": "an oxygen vacancy", "method": "Plane-wave PAW DFT in VASP 6.6.1, with the potentials In_d, Ga_d_GW, Zn, O and H, at 450 eV, in a periodic amorphous cell of about 72 metal atoms, made self-consistent at the one k-point (¼, ¼, ¼). Each run begins with a rough one in PBEsol, which in a charged cell gives a BRMIX warning, as it starts from neutral atoms. Every run is a single point at a structure that r²SCAN relaxed in our DFT code, in a cell that a learned potential had quenched. A defect's structure is a minimum from a search about one site. It needn't be the lowest there, nor its charge the stable one. The cell has one defect for about 100 O, and a uniform background cancels any charge. Its O are matched to the perfect film's by the least movement, which also names any vacant site, and a distance from the defect is from the nearest of that site and its H. r²SCAN and LAK are meta-GGAs, and HSE06 is a screened hybrid. A hyperfine coupling, as ESR or ENDOR sees it, is between the cell's one unpaired electron and a nucleus, with the atoms at rest, scalar relativity and no spin–orbit coupling. It has an isotropic (Fermi contact) part and a dipolar one, and its principal values include both. The core's polarisation is included for O, and left out for the metals. The nuclear g-factors are 5.586 for ¹H, −0.758 for ¹⁷O, 1.231 for ¹¹⁵In, 1.344 for ⁶⁹Ga and 0.350 for ⁶⁷Zn, from PySCF's table. An atom's spin is that within its own sphere, so the atoms' spins add up to less than one, and H's small sphere holds only about 37% of a neutral H atom's. The spread is the share of the atoms over which the spin lies, by the participation ratio of their spins' sizes. The pattern's standard deviation is that in field of all the ESR lines together, resolved splittings included, from the couplings of all the cell's In, Ga and H, taken as those isotopes, over all directions, at a g of 2 and in a much greater field. It isn't one line's width, and where one nucleus gives most of it, ESR may see separate lines. In, Ga and Zn count as bonded to O within 2.65, 2.35 and 2.5 Å, and to H within 2.45, 2.2 and 2.25, and H to O within 1.3.", "film's_making": "The film is modelled by 8 cubic, periodic and stoichiometric cells of 154 atoms, with no surface and no hydrogen of their own. A learned potential cooled each from a melt, at 10 K/ps from 1,900 to 700 K, at no pressure. r²SCAN relaxed the cells to zero pressure, though a cube keeps a shear stress of about 1 GPa, and aged them: it put a vacancy (neutral, and +2) or a proton at each O, or a hydride beside each metal atom, relaxed, undid that and relaxed again, and kept any form that was over 0.04 eV lower with no O–O or metal–metal bond. A wider search can still find lower ones. A sputtered or ALD film isn't made so, and its structure may differ.", "known_errors": "Such a form is almost never the stable one, and many sites have none. Of about 2,100, 99% lay over the mean of the two neighbouring charges in HSE06, and a neutral H atom by 1.7 to 3.2 eV. In eight small radicals in r²SCAN, each element's largest principal values were on average within 3% of those of PySCF with all electrons. In another, whose spin lies in a p orbital of O, r²SCAN's isotropic part there was 50% too large, and HSE06's 4%. At a Zn with spin in its d shell, the core's term that is left out can exceed the isotropic coupling. In six defects' cells in r²SCAN, four k-points moved the largest isotropic coupling by at most 3%, though in three the gap closed, so a larger cell, which wasn't tried, might not hold the electron so. LAK's and HSE06's values are at r²SCAN's structure, and would differ at their own. No second code has repeated a film.", "lab_check": "Against the largest principal values at ten nuclei, of interstitial Zn in ZnSe, H in CaF₂, muonium in MgO and the radicals ZnH, GaO and InO, HSE06's median miss was 5%, with eight within 30%, which passes our bars of 15% and three quarters. r²SCAN's was 5%, and LAK's 6%. But the only Ga and In among them, in GaO and InO, were 46 and 68% too small in HSE06, 30 and 44% in r²SCAN, and 10 and 12% in LAK. We found no measured coupling of a vacancy, or in a film.", "series": "Hyperfine couplings: oxygen vacancies in amorphous In–Ga–Zn oxide (In:Ga:Zn = 1:3:6)", "cell": {"name": "cell 3, site 127", "atoms_with_no_defect": "In7 Ga21 Zn42 O84", "side_Å": 12.53, "film's_density_g/cm³": 5.44}, "charge": "+1", "metals_about_the_vacant_site_in_the_perfect_film": "InZn2", "atoms_within_4_Å_of_the_defect_or_described_below,_by_their_numbers_in_this_cell,_xyz_in_Å": "the vacant site: 0.00 0.00 0.00; In 2: 1.64 -0.67 1.01; Zn 65: 1.18 1.74 -1.28; O 90: -2.70 0.79 -0.69; Zn 48: -2.27 -0.98 -1.51; O 136: 1.83 -2.13 -0.74; Zn 61: 1.07 -1.25 -2.41; O 151: 1.27 2.67 0.36; Zn 53: -2.58 0.97 1.22; O 139: 0.74 1.08 2.75; O 82: -1.98 -0.50 2.35; O 146: -0.78 -1.65 -2.55; Zn 28: -1.64 -2.25 1.48; Ga 20: 0.22 2.64 1.84; O 93: 2.14 0.46 -2.38; O 150: 0.12 -2.78 1.71; O 96: 3.37 0.38 0.25; O 87: -0.28 2.53 -2.33; O 72: -1.59 2.57 1.75; O 128: -2.45 -2.58 -0.36; Zn 43: 0.73 -3.55 -0.03; Zn 50: -0.62 0.07 3.71; In 1: -2.32 2.63 -1.74; In 3: 3.18 -3.37 -1.89; Ga 21: 0.57 -4.45 2.51; In 5: -6.14 -5.21 -1.06", "about_this_form": ["In r²SCAN this form's highest filled level lies over the conduction edge or within 0.6 eV of it, so in a larger cell the band may take its electrons."], "electrons": "one more than O²⁻, OH⁻, H⁻ and H₂ need", "energy_over_the_mean_of_the_two_neighbouring_charges'_forms_in_HSE06_in_dft,_which_is_positive_if_this_form_is_never_the_stable_one_eV": 0.05, "spin's_spread": {"r²SCAN": 0.036, "LAK": 0.034, "HSE06": 0.028}, "atom_with_the_most_spin_in_its_sphere": {"r²SCAN": "In 2", "LAK": "In 2", "HSE06": "In 2"}, "nuclei,_which_are_any_H_and_the_atoms_with_the_most_spin_or_contact_density": [{"nucleus": "¹¹⁵In of atom 2", "neighbours": "O at 2.07, 2.16, 2.29 and 2.63 Å; nearest metal Zn at 3.20 Å", "from_the_defect_Å": 2.04, "in_the_perfect_film": "O at 2.05, 2.06, 2.18, 2.26 and 2.44 Å; nearest metal Zn at 3.09 Å", "moved_from_there_Å": 0.14, "spin_in_s,_p_and_d": {"r²SCAN": "0.182 0.076 -0.003", "LAK": "0.196 0.081 -0.007", "HSE06": "0.217 0.077 0.000"}, "isotropic_coupling_MHz": {"r²SCAN": 5720, "LAK": 5866, "HSE06": 6214}, "principal_values_MHz": {"r²SCAN": [5644, 5648, 5866], "LAK": [5784, 5789, 6025], "HSE06": [6134, 6136, 6373]}}, {"nucleus": "¹⁷O of atom 139", "neighbours_(and_how_many_O_each_metal_has)": "Ga at 1.88 Å (4 O), Zn at 1.93 Å (4 O), Zn at 1.95 Å (4 O), In at 2.63 Å (4 O)", "from_the_defect_Å": 3.05, "in_the_perfect_film": "Ga at 1.88 Å (4 O), Zn at 1.93 Å (4 O), Zn at 1.96 Å (4 O)", "moved_from_there_Å": 0.08, "spin_in_s,_p_and_d": {"r²SCAN": "0.007 0.037 0.000", "LAK": "0.008 0.041 0.000", "HSE06": "0.008 0.035 0.000"}, "isotropic_coupling_MHz": {"r²SCAN": -65.3, "LAK": -69.2, "HSE06": -67.4}, "principal_values_MHz": {"r²SCAN": [-58.1, -58.2, -79.6], "LAK": [-61.7, -62.0, -83.8], "HSE06": [-60.2, -60.3, -81.8]}}, {"nucleus": "¹⁷O of atom 136", "neighbours_(and_how_many_O_each_metal_has)": "Zn at 1.93 Å (4 O), Zn at 2.03 Å (4 O), In at 2.17 Å (5 O), In at 2.29 Å (4 O)", "from_the_defect_Å": 2.9, "in_the_perfect_film": "Zn at 1.93 Å (4 O), Zn at 2.03 Å (4 O), In at 2.14 Å (5 O), In at 2.26 Å (5 O)", "moved_from_there_Å": 0.05, "spin_in_s,_p_and_d": {"r²SCAN": "0.009 0.033 0.000", "LAK": "0.008 0.037 0.000", "HSE06": "0.010 0.032 0.000"}, "isotropic_coupling_MHz": {"r²SCAN": -79.2, "LAK": -78.9, "HSE06": -86.2}, "principal_values_MHz": {"r²SCAN": [-72.7, -72.9, -92.1], "LAK": [-72.2, -72.8, -91.7], "HSE06": [-79.2, -79.5, -99.7]}}, {"nucleus": "¹¹⁵In of atom 3", "neighbours": "O at 2.08, 2.15, 2.17, 2.17 and 2.25 Å; nearest metal Zn at 3.04 Å", "from_the_defect_Å": 5.01, "in_the_perfect_film": "O at 2.07, 2.14, 2.14, 2.18 and 2.22 Å; nearest metal Zn at 3.04 Å", "moved_from_there_Å": 0.04, "spin_in_s,_p_and_d": {"r²SCAN": "0.009 0.005 0.002", "LAK": "0.008 0.006 0.001", "HSE06": "0.009 0.006 0.002"}, "isotropic_coupling_MHz": {"r²SCAN": 266, "LAK": 227, "HSE06": 243}, "principal_values_MHz": {"r²SCAN": [260, 260, 279], "LAK": [220, 220, 241], "HSE06": [236, 236, 257]}}, {"nucleus": "⁶⁹Ga of atom 21", "neighbours": "O at 1.82, 1.83, 1.90 and 1.91 Å; nearest metal Zn at 2.70 Å", "from_the_defect_Å": 5.14, "in_the_perfect_film": "O at 1.81, 1.82, 1.90 and 1.93 Å; nearest metal Zn at 2.67 Å", "moved_from_there_Å": 0.11, "spin_in_s,_p_and_d": {"r²SCAN": "0.003 0.002 0.001", "LAK": "0.003 0.003 0.001", "HSE06": "0.002 0.002 0.001"}, "isotropic_coupling_MHz": {"r²SCAN": 52.8, "LAK": 49.9, "HSE06": 46.5}, "principal_values_MHz": {"r²SCAN": [50.7, 51.2, 56.7], "LAK": [47.5, 47.9, 54.3], "HSE06": [44.4, 44.7, 50.2]}}, {"nucleus": "¹¹⁵In of atom 5", "neighbours": "O at 2.11, 2.11, 2.12, 2.20 and 2.24 Å; nearest metal Zn at 3.10 Å", "from_the_defect_Å": 8.13, "in_the_perfect_film": "O at 2.11, 2.11, 2.12, 2.20 and 2.24 Å; nearest metal Zn at 3.13 Å", "moved_from_there_Å": 0.03, "spin_in_s,_p_and_d": {"r²SCAN": "0.001 0.000 0.000", "LAK": "0.001 0.000 0.000", "HSE06": "0.001 0.000 0.000"}, "isotropic_coupling_MHz": {"r²SCAN": 45.9, "LAK": 33.7, "HSE06": 28.6}, "principal_values_MHz": {"r²SCAN": [45.5, 45.7, 46.5], "LAK": [33.3, 33.4, 34.4], "HSE06": [28.2, 28.3, 29.2]}}], "ESR_pattern's_standard_deviation_mT": {"whole": {"r²SCAN": 587.7, "LAK": 602.5, "HSE06": 638.2}, "without_the_nucleus_that_adds_most": {"r²SCAN": 28.2, "LAK": 24.0, "HSE06": 25.5}}, "run_times": ["r²SCAN single point with spin, and hyperfine couplings, in VASP (153 atoms): 1,026 s on 16 vCPUs (Intel Xeon).", "LAK single point with spin, and hyperfine couplings, in VASP (153 atoms): 1,333 s on 16 vCPUs (Intel Xeon).", "HSE06 single point with spin, and hyperfine couplings, in VASP (153 atoms): 3,533 s on 32 vCPUs (AMD EPYC)."]}